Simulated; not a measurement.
{"material": "amorphous SiO₂/largely crystalline HfO₂ with an oxide layer of 75% Lu and 25% La", "family": "dipole layers between amorphous silica and largely crystalline hafnia", "design": {"dopant": "La", "codopant": "Lu", "share": 75}, "added_cations_1e14_per_cm2": {"La": 1.81, "Lu": 5.44}, "method": "Learned potentials made this structure. NEP89 quenched the two films, and PET-MAD relaxed them, and then, with every mass set to 25 u, melted the middle of the stack at 5000 K, held it at 3200 K for 4.5 ps, cooled it to 1400 K in 9 ps and then to 100 K, and relaxed it. r²SCAN at 500 eV (PAW, Γ point, dipole correction) then relaxed it for up to 12 steps, towards 0.12 eV/Å. Atoms tagged 0 stayed where the potentials put them, and those tagged 2 moved as one body. The undoped stacks' and crystalline oxides' values were calculated beforehand in the DFT code, with the same PAW files. A threshold shift is the vacuum step of a blank, which is the same stack with a layer of HfO₂, less this stack's.", "check_against_measurements": "This method missed its check: for six elements, differences between mean shifts were 0.32 V off, where 0.25 was allowed and predicting no change gives 0.44. That supports a large change's direction, and not its size. The other quantities are unchecked. No measured shift was compared for Lu.", "limits": "There is no silicon channel, gate metal or fixed charge, and the layer was put at the interface by hand. The potentials have no explicit long-range electrostatics. PET-MAD's energies favour large dipoles more than r²SCAN's do, so it probably exaggerates differences between layers. The slab's free faces can set its gap. The melt's height is fixed by an assumed volume for each oxide, which the added thickness mostly repeats.", "note": "This is one small glass. Its step scatters from glass to glass by 0.6 to 1.2 V, depending on the layer, so only the mean of many is a prediction. A state's shares are as the DFT code divides it among the atoms, and another division would give other shares.", "zero_of_the_shifts": "The blank only adds HfO₂ to HfO₂, which should shift nothing, yet its vacuum step lies 0.26 ± 0.05 V from that of the stack with no layer, for an unknown cause. So the zero of these shifts is unsure by about that much, and those from the blank were mostly more negative than the measured ones.", "threshold_shift_of_all_cells_V": {"mean": -0.294, "standard_error": 0.073, "cells": 128, "mean_from_the_stack_with_no_layer": -0.029}, "r2SCAN": {"vacuum_step_hafnia_less_silica_eV": -1.036, "slab_gap_eV": 4.359, "highest_filled_state_shares": {"O": 0.95, "Si": 0.0, "Hf": 0.05, "Lu": 0.0, "La": 0.0}, "lowest_empty_state_shares": {"O": 0.42, "Si": 0.0, "Hf": 0.55, "Lu": 0.03, "La": 0.01}, "threshold_shift_V": -0.386, "largest_force_left_eV_per_angstrom": 0.073, "dopants": {"La": {"effective_coordination_number": 4.85, "oxygen_bond_angstrom": 2.434, "share_of_its_oxygens_on_Si": 0.33, "share_of_its_oxygens_on_Hf": 0.56}, "Lu": {"effective_coordination_number": 5.1, "oxygen_bond_angstrom": 2.209, "share_of_its_oxygens_on_Si": 0.27, "share_of_its_oxygens_on_Hf": 0.73}}, "Si_O_Si_bridges": 44, "oxygens_on_one_Si": 8, "O_O_bonds": 0}, "structure_from_the_learned_potentials": {"cell_angstrom": [10.5, 10.5, 29.0], "elements": "O O Si O O O O O O Si Si O Si Si Si O O O Si O O O Si O O O Si Si O O Si O O O Si O Si O O Si O O O O O Si O Si O Si Si O O Si Si Si O O O O O Si O O O O Si Si O O O O Hf Hf O Hf O O Hf O Hf O O Hf Hf O Hf O Hf O O O O O O Hf O O O O O Hf O Hf O O Hf Hf O O Hf O O O O O O O O O Hf O O O O Hf O O Hf Hf Hf O O Hf O Hf Hf O O O O O Hf O O O O Lu O O Lu La O Lu O Lu O O Lu O O La Lu O", "tags": "10000100011111010100010000011110100100011101110110011100100100010010101011121212111122212122221111112211112121212221212212112212111122222222112211111111111111111111", "positions_angstrom": [[5.272, 4.34, 10.083], [2.27, 1.735, 8.309], [4.449, 5.534, 6.111], [8.019, 7.15, 5.119], [8.524, 3.012, 6.343], [1.193, 4.176, 10.113], [5.318, 6.712, 5.37], [0.569, 9.319, 8.559], [6.514, 10.289, 7.609], [2.743, 0.736, 9.491], [8.704, 10.184, 12.638], [6.003, 8.758, 9.847], [8.539, 2.809, 12.302], [1.012, 10.274, 11.967], [6.81, 8.898, 8.426], [5.864, 0.341, 11.547], [5.598, 1.404, 5.746], [8.343, 9.033, 9.031], [6.651, 0.181, 6.011], [6.735, 7.722, 7.316], [9.37, 0.597, 7.762], [1.759, 8.868, 12.387], [8.494, 4.187, 7.456], [1.124, 5.967, 8.234], [9.398, 8.479, 6.81], [2.342, 7.92, 7.088], [1.857, 1.486, 6.721], [10.066, 3.857, 9.995], [3.962, 1.396, 10.273], [2.501, 6.586, 13.064], [2.51, 1.389, 13.902], [7.057, 4.287, 8.156], [3.637, 0.678, 12.935], [2.818, 5.676, 6.017], [5.484, 4.293, 8.501], [9.963, 10.02, 11.619], [4.62, 2.615, 6.244], [8.17, 0.663, 5.574], [8.886, 5.684, 7.04], [6.069, 9.228, 11.425], [9.618, 2.764, 11.065], [4.954, 8.512, 12.324], [1.88, 10.378, 6.489], [9.174, 9.63, 14.079], [4.864, 2.789, 12.24], [0.81, 5.765, 9.795], [4.791, 5.529, 7.706], [1.214, 7.275, 12.347], [7.554, 9.077, 12.172], [1.972, 9.331, 7.722], [1.638, 6.504, 6.768], [7.254, 3.533, 11.64], [8.263, 1.241, 12.695], [5.729, 4.056, 11.617], [9.27, 1.555, 6.439], [6.573, 7.714, 5.697], [9.713, 5.478, 10.148], [0.367, 1.914, 6.162], [4.869, 4.063, 5.511], [5.302, 5.218, 12.587], [4.868, 2.918, 7.845], [9.285, 6.987, 6.157], [3.149, 9.836, 8.714], [2.276, 2.982, 13.672], [9.59, 3.572, 8.484], [6.321, 9.27, 5.224], [4.59, 1.286, 11.748], [9.541, 9.507, 8.066], [1.657, 0.455, 10.666], [3.066, 2.214, 5.924], [1.35, 6.916, 10.754], [0.346, 6.641, 5.766], [5.548, 3.912, 19.818], [8.643, 4.598, 19.772], [6.481, 9.691, 18.43], [3.16, 0.705, 22.344], [3.508, 6.825, 17.148], [8.41, 9.796, 21.865], [4.861, 0.182, 19.474], [6.658, 7.391, 23.879], [6.18, 10.09, 16.45], [6.672, 0.684, 20.325], [1.157, 6.247, 18.329], [8.256, 10.252, 19.477], [10.159, 5.952, 22.355], [3.156, 4.578, 23.829], [8.413, 3.288, 23.452], [1.061, 8.717, 17.627], [4.911, 8.539, 23.45], [3.808, 8.868, 19.03], [1.411, 7.068, 22.063], [4.908, 1.823, 22.059], [4.91, 7.07, 22.061], [3.158, 9.829, 23.812], [7.718, 8.802, 16.082], [4.338, 6.993, 18.896], [1.484, 0.783, 17.736], [8.627, 5.307, 17.93], [6.688, 1.369, 15.9], [2.293, 3.285, 18.702], [10.158, 7.39, 23.878], [3.16, 5.952, 22.356], [2.956, 0.757, 20.218], [1.409, 4.8, 19.656], [4.475, 0.491, 17.459], [10.168, 0.421, 20.156], [6.659, 5.955, 22.352], [5.302, 5.818, 16.277], [10.164, 2.138, 23.872], [8.707, 0.736, 17.831], [8.41, 8.542, 23.45], [7.329, 3.196, 19.223], [8.415, 4.547, 21.872], [1.414, 1.822, 22.053], [1.405, 9.794, 21.865], [10.367, 3.37, 19.655], [6.662, 9.834, 23.822], [8.965, 8.375, 18.902], [4.915, 9.795, 21.866], [10.164, 4.58, 23.83], [1.25, 1.57, 19.453], [3.16, 2.135, 23.879], [4.466, 6.61, 14.682], [6.744, 5.587, 20.253], [4.905, 4.544, 21.873], [4.909, 3.288, 23.454], [4.806, 2.228, 19.11], [6.66, 4.581, 23.824], [8.065, 7.165, 17.349], [3.706, 8.226, 13.878], [1.333, 6.885, 16.378], [4.663, 9.269, 15.381], [8.408, 7.071, 22.061], [10.162, 0.703, 22.346], [6.66, 2.141, 23.875], [1.41, 8.538, 23.45], [6.66, 0.705, 22.347], [3.162, 7.388, 23.881], [10.159, 9.832, 23.82], [8.411, 1.822, 22.059], [10.044, 2.24, 15.921], [3.186, 5.84, 20.198], [1.412, 3.287, 23.451], [1.41, 4.543, 21.87], [7.222, 6.142, 15.65], [9.822, 7.223, 16.057], [1.499, 5.168, 15.4], [0.477, 8.021, 19.499], [4.539, 4.041, 15.659], [2.093, 8.427, 15.216], [8.652, 7.523, 14.309], [8.044, 2.836, 16.827], [6.084, 7.052, 17.867], [0.4, 3.582, 14.596], [9.126, 3.658, 13.522], [3.607, 4.79, 13.771], [10.197, 5.999, 20.294], [1.111, 0.703, 13.326], [3.783, 2.607, 17.208], [10.303, 7.039, 13.052], [4.901, 4.747, 18.18], [10.141, 10.4, 16.226], [2.883, 9.7, 16.863], [2.728, 1.105, 15.462]]}, "structure_after_r2SCAN": {"cell_angstrom": [10.5, 10.5, 29.0], "elements": "O O Si O O O O O O Si Si O Si Si Si O O O Si O O O Si O O O Si Si O O Si O O O Si O Si O O Si O O O O O Si O Si O Si Si O O Si Si Si O O O O O Si O O O O Si Si O O O O Hf Hf O Hf O O Hf O Hf O O Hf Hf O Hf O Hf O O O O O O Hf O O O O O Hf O Hf O O Hf Hf O O Hf O O O O O O O O O Hf O O O O Hf O O Hf Hf Hf O O Hf O Hf Hf O O O O O Hf O O O O Lu O O Lu La O Lu O Lu O O Lu O O La Lu O", "tags": "10000100011111010100010000011110100100011101110110011100100100010010101011121212111122212122221111112211112121212221212212112212111122222222112211111111111111111111", "positions_angstrom": [[5.252, 4.372, 10.07], [2.27, 1.735, 8.309], [4.449, 5.534, 6.111], [8.019, 7.15, 5.119], [8.524, 3.012, 6.343], [1.207, 4.22, 10.113], [5.318, 6.712, 5.37], [0.569, 9.319, 8.559], [6.514, 10.289, 7.609], [2.797, 0.755, 9.466], [8.747, 10.251, 12.561], [6.007, 8.744, 9.828], [8.515, 2.858, 12.287], [0.999, 10.352, 11.877], [6.81, 8.898, 8.426], [5.937, 0.363, 11.474], [5.598, 1.404, 5.746], [8.343, 9.035, 9.028], [6.651, 0.181, 6.011], [6.735, 7.722, 7.316], [9.37, 0.597, 7.762], [1.726, 8.951, 12.306], [8.494, 4.187, 7.456], [1.124, 5.967, 8.234], [9.398, 8.479, 6.81], [2.342, 7.92, 7.088], [1.857, 1.486, 6.721], [10.083, 3.889, 9.991], [4.048, 1.422, 10.187], [2.603, 6.684, 12.937], [2.535, 1.507, 13.72], [7.057, 4.287, 8.156], [3.65, 0.732, 12.797], [2.818, 5.676, 6.017], [5.484, 4.293, 8.501], [9.956, 10.144, 11.475], [4.62, 2.615, 6.244], [8.17, 0.663, 5.574], [8.886, 5.684, 7.04], [6.125, 9.252, 11.382], [9.7, 2.851, 11.146], [5.006, 8.546, 12.257], [1.88, 10.378, 6.489], [9.323, 9.709, 13.961], [4.98, 2.795, 12.193], [0.812, 5.8, 9.787], [4.791, 5.529, 7.706], [1.286, 7.342, 12.266], [7.61, 9.109, 12.131], [1.972, 9.331, 7.722], [1.638, 6.504, 6.768], [7.313, 3.603, 11.509], [8.237, 1.286, 12.622], [5.778, 4.096, 11.578], [9.27, 1.555, 6.439], [6.573, 7.714, 5.697], [9.716, 5.507, 10.135], [0.367, 1.914, 6.162], [4.869, 4.063, 5.511], [5.384, 5.257, 12.557], [4.868, 2.918, 7.845], [9.285, 6.987, 6.157], [3.149, 9.836, 8.714], [2.332, 3.1, 13.449], [9.59, 3.572, 8.484], [6.321, 9.27, 5.224], [4.672, 1.318, 11.661], [9.541, 9.507, 8.066], [1.697, 0.546, 10.624], [3.066, 2.214, 5.924], [1.376, 6.989, 10.672], [0.346, 6.641, 5.766], [5.722, 4.031, 19.582], [8.823, 4.672, 19.552], [6.723, 9.911, 18.156], [3.36, 0.804, 22.138], [3.612, 7.156, 17.078], [8.61, 9.896, 21.659], [5.111, 0.386, 19.242], [6.858, 7.49, 23.672], [6.36, 10.21, 16.183], [6.912, 0.842, 20.102], [1.269, 6.353, 18.12], [8.487, 10.442, 19.168], [10.359, 6.051, 22.149], [3.356, 4.677, 23.622], [8.613, 3.387, 23.245], [1.192, 8.864, 17.5], [5.111, 8.638, 23.243], [4.071, 9.06, 18.916], [1.611, 7.168, 21.856], [5.108, 1.922, 21.852], [5.11, 7.17, 21.854], [3.357, 9.928, 23.606], [7.721, 8.76, 15.811], [4.536, 7.15, 18.802], [1.874, 0.927, 17.619], [8.836, 5.467, 17.755], [6.937, 1.443, 15.562], [2.461, 3.416, 18.56], [10.358, 7.49, 23.672], [3.36, 6.051, 22.149], [3.209, 0.926, 20.047], [1.571, 4.934, 19.465], [4.673, 0.573, 17.203], [10.385, 0.534, 19.939], [6.859, 6.054, 22.146], [5.427, 5.917, 16.188], [10.363, 2.237, 23.665], [9.026, 0.863, 17.511], [8.61, 8.641, 23.244], [7.487, 3.344, 18.873], [8.615, 4.646, 21.666], [1.614, 1.921, 21.847], [1.605, 9.893, 21.658], [10.546, 3.473, 19.491], [6.862, 9.933, 23.615], [9.1, 8.507, 18.722], [5.115, 9.894, 21.66], [10.364, 4.68, 23.623], [1.48, 1.706, 19.328], [3.36, 2.234, 23.672], [4.523, 6.711, 14.632], [6.951, 5.668, 20.06], [5.105, 4.644, 21.666], [5.109, 3.387, 23.247], [4.965, 2.388, 18.792], [6.86, 4.68, 23.617], [8.205, 7.296, 17.219], [3.776, 8.319, 13.807], [1.398, 7.018, 16.22], [4.791, 9.359, 15.207], [8.608, 7.17, 21.854], [10.362, 0.802, 22.139], [6.86, 2.24, 23.668], [1.61, 8.637, 23.243], [6.86, 0.804, 22.14], [3.362, 7.488, 23.675], [10.359, 9.931, 23.614], [8.611, 1.921, 21.852], [10.381, 2.522, 15.705], [3.29, 6.032, 20.02], [1.612, 3.386, 23.245], [1.61, 4.642, 21.664], [7.32, 6.104, 15.547], [9.922, 7.294, 15.884], [1.687, 5.315, 15.217], [0.607, 8.144, 19.352], [4.596, 4.133, 15.614], [2.164, 8.594, 15.102], [8.692, 7.592, 14.176], [8.224, 2.982, 16.456], [6.241, 7.223, 17.716], [0.481, 3.866, 14.29], [8.977, 3.68, 13.584], [3.674, 4.897, 13.749], [10.357, 6.106, 20.096], [1.112, 0.811, 13.218], [3.71, 2.542, 16.964], [10.4, 6.991, 12.975], [5.003, 5.051, 18.115], [10.638, 10.693, 15.933], [3.176, 9.576, 16.869], [2.741, 1.22, 15.273]]}, "run_times": ["melt and quench of 2 cells with the learned potential PET-MAD, 64 runs (164 atoms): 2,063 to 4,478 s each on 4 vCPUs (AMD EPYC, Intel Xeon).", "r²SCAN relaxation, 128 runs (164 atoms): 134 to 1,118 s each on 16 vCPUs (AMD EPYC, Intel Xeon).", "HSE06 single point, 4 runs (164 atoms): 460 to 933 s each on 16 vCPUs (AMD EPYC, Intel Xeon)."]}